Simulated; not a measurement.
{"formula": "Gd3InS6", "space_group": "Pnnm", "property": "electric field gradients and quadrupole couplings", "method": {"name": "r²SCAN", "program": "dft", "known_error": "In our tests on 74 crystals, none a known magnet or with a U, 83 quadrupole couplings lay typically 10% from the measured ones, but small ones can be far off, and in four salts with nearly degenerate d orbitals Fe's Mössbauer splittings were mostly 1.6 to 3 times too large."}, "notes": ["The gradients are for atoms at rest. Vzz is the tensor's principal value of largest size. A coupling is the size of eQVzz/h, for the isotope's tabulated quadrupole moment Q (Stone, IAEA, INDC(NDS)-0833, 2021). A site's number counts its element's sites in the structure's order.", "Spin–orbit coupling is left out, which can move the gradients at and beside Gd and In. In our tests it moved some heavy elements' by next to nothing, and Bi's in Bi₂Se₃ by over half.", "The gradient at Gd1, Gd2 and Gd3 is less sure than the known error says: in our tests on three metals, Gd's was 0.4 to 1.6 times the measured one.", "The gradients are those of the magnetic state, whose order, uneven filling of the orbitals or slight distortion can give a site a gradient or an asymmetry that the structure's symmetry forbids. Where it makes a site's atoms differ, the largest is given. An NQR line leaves out the hyperfine field of that order, which would split it.", "The remaining notes are on the crystal's structure and ground state.", "The gap in r²SCAN is typically 20 to 30% too narrow, by our tests.", "r²SCAN can choose the wrong magnetic order, or give one to a crystal that really has none."], "caution": "Some of these results are doubtful; see the notes after them.", "values": {"sites": {"Gd1": {"Vzz_1e21_V_per_m2": -8.88, "asymmetry": 0.44, "isotope": "155Gd", "quadrupole_coupling_size_MHz": 273, "highest_NQR_line_MHz": 141}, "Gd2": {"Vzz_1e21_V_per_m2": -8.28, "asymmetry": 0.39, "isotope": "155Gd", "quadrupole_coupling_size_MHz": 254, "highest_NQR_line_MHz": 130}, "Gd3": {"Vzz_1e21_V_per_m2": 7.07, "asymmetry": 0.66, "isotope": "155Gd", "quadrupole_coupling_size_MHz": 217, "highest_NQR_line_MHz": 116}, "In1": {"Vzz_1e21_V_per_m2": -17.4, "asymmetry": 0.03, "Vzz_axis": "towards a neighbouring S", "isotope": "115In", "quadrupole_coupling_size_MHz": 325, "highest_NQR_line_MHz": 54.1}, "In2": {"Vzz_1e21_V_per_m2": -1.37, "asymmetry": 0.95, "Vzz_axis": "along c", "isotope": "115In", "quadrupole_coupling_size_MHz": 25.7, "highest_NQR_line_MHz": 3.95}, "S1": {"Vzz_1e21_V_per_m2": -2.12, "asymmetry": 0.25, "isotope": "33S", "quadrupole_coupling_size_MHz": 3.56, "highest_NQR_line_MHz": 1.8}, "S2": {"Vzz_1e21_V_per_m2": 6.35, "asymmetry": 0.12, "isotope": "33S", "quadrupole_coupling_size_MHz": 10.7, "highest_NQR_line_MHz": 5.34}, "S3": {"Vzz_1e21_V_per_m2": -2.07, "asymmetry": 0.61, "isotope": "33S", "quadrupole_coupling_size_MHz": 3.47, "highest_NQR_line_MHz": 1.84}, "S4": {"Vzz_1e21_V_per_m2": 0.78, "asymmetry": 0.98, "isotope": "33S", "quadrupole_coupling_size_MHz": 1.3, "highest_NQR_line_MHz": 0.75}, "S5": {"Vzz_1e21_V_per_m2": -4.73, "asymmetry": 0.46, "isotope": "33S", "quadrupole_coupling_size_MHz": 7.94, "highest_NQR_line_MHz": 4.11}, "S6": {"Vzz_1e21_V_per_m2": -2.75, "asymmetry": 0.61, "isotope": "33S", "quadrupole_coupling_size_MHz": 4.61, "highest_NQR_line_MHz": 2.44}}}, "structure": {"cell": {"a": 13.612, "b": 16.55, "c": 3.884}, "sites": [["Gd", "4g", 0.2481, 0.1068, 0], ["Gd", "4g", 0.311, 0.8541, 0], ["Gd", "4g", 0.4602, 0.2764, 0], ["In", "2a", 0, 0, 0], ["In", "2c", 0, 0.5, 0], ["S", "4g", 0.1116, 0.2535, 0], ["S", "4g", 0.1122, 0.8837, 0], ["S", "4g", 0.1823, 0.713, 0], ["S", "4g", 0.1908, 0.4798, 0], ["S", "4g", 0.4048, 0.585, 0], ["S", "4g", 0.4799, 0.1042, 0]], "relaxed_in": "r²SCAN", "starting_structure": "a calculated one from the Materials Project"}, "ground_state": {"method": "r²SCAN", "program": "dft", "energy_above_hull_meV_per_atom": 0, "magnetic_order": "antiferromagnetic"}, "notes_on_the_results": {"notes": ["By Löwdin's projections, In1's p orbital along the axis of Vzz holds 0.57 electrons, and the two across it 0.50 each on average; In2's p orbital along the axis of Vzz holds 0.53 electrons, and the two across it 0.54 each on average. These counts move charge from anions to cations, so they compare only between sites with like neighbours, and to about 0.03 electron. In our tests an imbalance of under 0.2 electron followed the gradient poorly.", "Where the asymmetry is near 1, Vzz's sign and axis say little."]}, "run_times": {"this_property": ["r²SCAN single point with electric field gradients (40 atoms, 60 k-points, spin-polarised): 4.9 min on 16 vCPUs (AMD EPYC).", "r²SCAN single point (40 atoms, 60 k-points, spin-polarised): 6.1 min on 16 vCPUs (AMD EPYC).", "Together these used 2.9 vCPU-hours."]}}